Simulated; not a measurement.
{"formula": "Y3ScAl4", "space_group": "P4/mmm", "property": "surface energy and work function", "of": {"face": "(1 0 1)", "terminations": ["Y, with Y at 0.89 Å beneath it as cut", "Al, with Al at 0.74 Å beneath it as cut"]}, "method": {"name": "r²SCAN on a slab", "program": "dft", "known_error": "In our r²SCAN tests, work functions were 0.2 eV too low on average and up to 0.7 (37 faces of 16 crystals), and five elements' mean surface energies within 21% of measurement; compounds' are untested."}, "notes": ["The surface stress is rough: in our test on one face of a metal, it went from 0.8 to 1.9 N/m with the mesh and the thickness.", "The cut isn't flat, but goes round some atoms.", "The cut breaks 23.1 Y–Al (3.11 to 3.14 Å), 7.7 Sc–Al (2.93 Å), 5.8 Y–Y (3.54 Å) and 1.9 Sc–Sc (3.54 Å) bonds per nm², for the two new faces together.", "The slab's two sides differ, so its energy and stress are their means, and any pair of numbers is in the order of the terminations.", "The slab is bare and stoichiometric. A learned potential (PET-OMat) chose its cut and starting positions, from which r²SCAN relaxed it, with its middle held. A reconstruction may have been missed, and no other thickness was tried."], "structure": {"cell": {"a": 3.537, "c": 14.27}, "sites": [["Y", "1a", 0, 0, 0], ["Y", "2g", 0, 0, 0.2597], ["Sc", "1b", 0, 0, 0.5], ["Al", "2h", 0.5, 0.5, 0.1302], ["Al", "2h", 0.5, 0.5, 0.3925]], "relaxed_in": "r²SCAN", "starting_structure": "a calculated one from the Alexandria database", "slab": {"atoms": 24, "thickness_A": 10.3, "surface_cell": {"a": 3.54, "b": 14.7, "gamma": 90.0}}}, "values": {"mean_surface_energy_J_per_m2": 1.48, "work_function_eV": [3.23, 3.94], "mean_tensile_surface_stress_averaged_over_directions_N_per_m": 0.9, "outer_atoms_move_out_from_slab_middle_A": [{"Y": -0.01}, {"Al": -0.29}]}, "ground_state": {"method": "r²SCAN", "program": "dft", "energy_above_hull_meV_per_atom": 42, "magnetic_order": "none"}, "notes_on_the_results": {"notes": ["Another cut of this face gives 1.45 J/m², as the mean of its two sides.", "Another cut of this face gives 1.45 J/m²."]}, "run_times": {"this_property": ["The learned potential PET-OMat, first guess at the structure, which DFT may not use (8 atoms): 12 s on 4 vCPUs (AMD EPYC).", "The learned potential PET-OMat, screening and relaxations of candidate slabs, 3 runs (at most 112 atoms): from 39 s (1 face) to 3.7 min (15 faces) on 16 vCPUs, summing to 5.0 min.", "r²SCAN relaxation in a fixed cell, 2 runs (8 atoms, 121 k-points, cell with vacuum, 4 steps): 43 to 47 s each on 4 vCPUs (AMD EPYC).", "r²SCAN relaxation in a fixed cell, 5 runs (cell with vacuum): from 39 s (24 atoms, 33 k-points, 4 steps) to 2.5 min (48 atoms, 22 k-points, 6 steps) on 16 vCPUs (Intel Xeon), summing to 6.6 min.", "r²SCAN single point, 5 runs (8 atoms): from 31 s (1,280 k-points) to 67 s (1,216 k-points) on 4 vCPUs (AMD EPYC), summing to 3.9 min.", "r²SCAN single point, 6 runs: from 47 s (16 atoms, 608 k-points) to 1.8 min (48 atoms, 32 k-points, cell with vacuum) on 16 vCPUs (Intel Xeon), summing to 6.5 min.", "Together these used 5.2 vCPU-hours.", "These runs were for 7 cuts of its faces together."]}}